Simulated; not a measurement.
{"fragment": "Ti(N(CH3)2)2Cl", "formula": "TiC4H12N2Cl", "face": "Al₃Ti(110)", "about": "Part of a network of reactions for the thermal atomic layer deposition of Al3Ti on itself. The slab was cut from the crystal at rev-vdW-DF2's lattice (a = 3.833, c = 8.610 Å), and is 8.1 Å thick, with its lowest 57% of atoms held and Al outermost. In rev-vdW-DF2 it had the lowest surface energy of 23 endings of 9 low-index faces that aren't polar, each in its smallest cell, at chemical potentials midway between those of the film's equilibria with its two neighbouring solids. In rev-vdW-DF2's tests of this slab with Cl, CO and an adatom, a finer k-mesh than the energies' moved an energy of adsorption by up to 0.03 eV (1.9%), a wider cell (where the site was the same) by 0.007 eV (0.5%), and more held layers by 0.07 eV (4.5%), where the percentages are of those energies' mean size.", "method": "Plane-wave PAW DFT. rev-vdW-DF2 made the structures and vibrations, from starts that learned potentials proposed, and r²SCAN+rVV10, optB88-vdW and RPBE are single points on those structures. optB88-vdW is close kin to rev-vdW-DF2, so their agreement shows little, and RPBE has no dispersion, so it binds large fragments too weakly. A star marks what is adsorbed. Each fragment is alone in its cell on a clean face, where a film that grows is crowded and rough. Energies are electronic, with no zero-point energy unless they say so. The slab is Al66Ti18, with its lowest 48 atoms held, in a cell of 1.40 nm² by 25 Å, with a dipole correction. Its k-mesh is 2×2 shifted for structures and 3×3 shifted for energies, which are extrapolated from a Gaussian smearing of 0.2 eV. Each energy had a search for lower electronic states. rev-vdW-DF2's also tested for a magnet, and the other methods have spin only where it found one. Free molecules and solids were relaxed in rev-vdW-DF2 too, in cells and meshes of their own, and each method has one cutoff for them and the slab. Atoms count as bonded within 1.22 times the sum of their covalent radii plus 0.1 Å, and hollows of different stacking aren't told apart. Wavenumbers are with the slab held still, so by the reduced mass the stretch of a bond to one of its atoms is too low, by up to about half where that atom is much the lighter.", "search": "The learned potential PET-MAD relaxed 112 starts, which were made by docking it at random sites. It then tried 96 changes to the lowest. Another learned potential relaxed 144 more starts. DFT relaxed 5 of the proposed structures.", "known_errors": ["Against 9 binding energies of H, O and small molecules on Ru, Rh and Ir, derived from measurements, the mean absolute error was 0.33 eV (29% of the mean size) in rev-vdW-DF2, 0.49 (43%) in r²SCAN+rVV10, 0.33 (29%) in optB88-vdW and 0.29 (25%) in RPBE. In rev-vdW-DF2, all of them were too strong. RPBE's error is mostly that of NH₃ and two alkanes, which it binds too weakly or not at all. In rev-vdW-DF2, 7 differences between them of over 0.2 eV (0.61 on average) were 25% off, and 100% had the right sign. So rev-vdW-DF2 missed our pass mark (0.2 eV and 25%, with differences under 50% off and 85% right in sign). Trends between faces are barely tested. No measured case had a halogen, a precursor or a large ligand, or was on Mo or a compound.", "In all 26 whole reactions that were checked against tabulated enthalpies (of metal halides, carbonyls and RuO₄), all four methods put the way from the gaseous precursor to the film too far uphill, by a mean 1.6 to 1.9 eV a molecule (47% to 57% of the mean size). Their spread doesn't show this error, and how it's shared among the steps is unknown.", "A random 75 early fragments were searched again, about three times as hard and from another seed. In rev-vdW-DF2 that found a state over 0.1 eV lower (3% of a mean formation energy) in 6 of them, by at most 0.8 eV. The larger ones among them had had about 50 to 65 starts on PET-MAD, where later ones have 112."], "formation_energy_eV": {"reaction": "Ti(solid) + 4 CH4(g) + 2 NH3(g) + HCl(g) → Ti(N(CH3)2)2Cl* + 5.5 H2(g)", "rev-vdW-DF2": -0.56, "r²SCAN+rVV10": -0.36, "optB88-vdW": -0.85, "RPBE": 1.86, "range": "2.71 eV, 299% of their mean size (0.49 eV without RPBE)", "signs": "differ, but only by RPBE's"}, "in_rev-vdW-DF2": {"bonded": "Ti to 4 Al and 1 Ti; N to 1 Al (×2)", "bonds_to_the_slab_Å": {"Ti1–Ti(s)": [2.78], "Ti1–Al(s)": [2.85, 2.85, 3.17, 3.17], "N6–Al(s)": [2.01], "N15–Al(s)": [2.01]}, "own_bonds_Å": {"Ti1–N6": 2.11, "C2–N6": 1.48, "N6–C7": 1.48, "Ti1–N15": 2.11, "C11–N15": 1.48, "N15–C16": 1.48, "Ti1–Cl20": 2.26}, "bader_charge_e": -0.79, "bader_charges_e": {"Ti1": 1.33, "C2": 0.29, "N6": -1.35, "C7": 0.3, "C11": 0.3, "N15": -1.35, "C16": 0.29, "Cl20": -0.63}, "work_function_eV": {"clean": 4.3, "with_it": 3.7}, "d_band_centre_of_the_bonded_atoms_when_clean_eV": 1.23, "largest_move_of_a_slab_atom_Å": 0.17, "poses_and_their_eV_above_it_on_the_structures_mesh": [["Ti to 4 Al and 1 Ti; N to 1 Al (×2)", 0.0], ["Ti to 4 Al and 1 Ti; N to 1 Al (×2); Cl to 1 Al", 0.08], ["Ti to 4 Al and 1 Ti; N to 1 Al; Cl to 1 Al", 0.19], ["Ti to 4 Al and 1 Ti; N to 1 Al (×2); Cl to 1 Al", 0.28]], "structure_Å": "Ti1 0.00 0.00 1.55; C2 -2.17 1.70 2.85; H3 -2.88 1.04 2.33; H4 -2.65 2.69 2.96; H5 -2.00 1.29 3.87; N6 -0.91 1.82 2.10; C7 -0.06 2.79 2.82; H8 0.91 2.94 2.31; H9 -0.56 3.77 2.88; H10 0.16 2.44 3.85; C11 -0.06 -2.79 2.83; H12 0.90 -2.94 2.31; H13 -0.57 -3.77 2.89; H14 0.16 -2.44 3.85; N15 -0.91 -1.82 2.10; C16 -2.18 -1.69 2.85; H17 -2.66 -2.67 2.96; H18 -2.88 -1.03 2.32; H19 -2.00 -1.28 3.87; Cl20 1.89 -0.01 2.79; Ti(s) 0.31 0.00 -1.22; Al(s) -1.10 -2.22 0.15; Al(s) 1.69 2.13 -0.09; Al(s) 1.69 -2.13 -0.09; Al(s) -1.10 2.22 0.14"}, "run_times": ["a search for a fragment's poses with the learned potential PET-MAD (104 atoms): 744 s on 16 vCPUs (AMD EPYC).", "relaxations with a learned potential, and not DFT (104 atoms): 26 s on one shared H100.", "rev-vdW-DF2 relaxation of a slab, 6 runs (84 to 104 atoms): 22 to 736 s each on 16 vCPUs (AMD EPYC, Intel Xeon).", "rev-vdW-DF2 single point on a slab, with a search for lower electronic states, 3 runs (84 to 104 atoms): 16 to 308 s each on 16 vCPUs (AMD EPYC, Intel Xeon).", "r²SCAN+rVV10 single point on a slab, with a search for lower electronic states, 2 runs (84 to 104 atoms): 87 to 114 s each on 16 vCPUs (AMD EPYC).", "optB88-vdW single point on a slab, with a search for lower electronic states, 2 runs (84 to 104 atoms): 23 to 185 s each on 16 vCPUs (AMD EPYC, Intel Xeon).", "RPBE single point on a slab, with a search for lower electronic states, 2 runs (84 to 104 atoms): 21 to 32 s each on 16 vCPUs (AMD EPYC).", "rev-vdW-DF2 single point on a slab, with a search for lower electronic states (104 atoms): 315 s on 32 vCPUs (AMD EPYC).", "rev-vdW-DF2 force constants of an adsorbate by finite differences in the DFT code, 4 runs (104 atoms): 381 to 878 s each on 16 vCPUs (AMD EPYC, Intel Xeon)."]}